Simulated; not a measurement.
{"step": "AlH3Cl* → AlH2Cl* + H*", "face": "W(110)", "about": "Part of a network of reactions for the thermal atomic layer deposition of W on itself. The slab was cut from the crystal at rev-vdW-DF2's lattice (a = 3.172 Å), and is 6.7 Å thick, with its lowest 50% of atoms held. In rev-vdW-DF2's tests of this slab with Cl, CO and an adatom, a finer k-mesh than the energies' moved an energy of adsorption by up to 0.04 eV (2.1%), a wider cell (where the site was the same) by 0.010 eV (0.5%), and more held layers by 0.02 eV (0.8%), where the percentages are of those energies' mean size.", "method": "Plane-wave PAW DFT in our DFT code. rev-vdW-DF2 made the structures and vibrations, from starts that learned potentials proposed, and r²SCAN+rVV10, optB88-vdW and RPBE are single points on those structures. optB88-vdW is close kin to rev-vdW-DF2, so their agreement shows little, and RPBE has no dispersion, so it binds large fragments too weakly. A star marks what is adsorbed. Each fragment is alone in its cell on a clean face, where a film that grows is crowded and rough. Energies are electronic, with no zero-point energy unless they say so. The slab is W64, with its lowest 32 atoms held, in a cell of 1.14 nm² by 25 Å, with a dipole correction. Its k-mesh is 3×3 for structures and 3×3 for energies, which are extrapolated from a Gaussian smearing of 0.2 eV. Each energy had a search for lower electronic states. rev-vdW-DF2's also tested for a magnet, and the other methods have spin only where it found one. Wavenumbers are with the slab held still, so by the reduced mass the stretch of a bond to one of its atoms is too low, by up to about half where that atom is much the lighter. Reactants and products are each at their lowest found, and apart, from runs that aren't among those timed here. Atoms count as bonded within 1.22 times the sum of their covalent radii plus 0.1 Å, and hollows of different stacking aren't told apart.", "search": "The learned potential PET-MAD began 18 scans and 40 guesses with the bonds half made, and refined the lowest, which it also tried at 24 other places. Another learned potential climbed from 32 copies of the lowest tops. DFT tried 1 of the lowest paths, and a lower one may exist. Moves between sites and conformers are taken to be faster than the step. One calculator jumped between all these structures, which is the likely cause of any warning on its trajectory's energy.", "known_errors": ["Against 15 barriers of small molecules on Ru, Rh, Ir and NiAl, derived from measurements (three are those of functionals that match molecular beams, one of them RPBE), the mean absolute error was 0.41 eV (46% of the mean size) in rev-vdW-DF2, 0.50 (55%) in r²SCAN+rVV10, 0.35 (39%) in optB88-vdW and 0.16 (18%) in RPBE. On average rev-vdW-DF2 put the 7 from the gas 0.56 eV (77%) too low, the 5 splittings on the surface 0.29 eV (31%) too low and the 3 recombinations 0.28 eV (22%) too high. In rev-vdW-DF2, 29 differences between them of over 0.2 eV (0.87 on average) were 58% off, and 86% had the right sign. So rev-vdW-DF2 missed our pass mark (0.2 eV and 25%, with differences under 50% off and 85% right in sign). RPBE met it. Trends between faces are barely tested. No measured case had a halogen, a precursor or a large ligand, or was on Mo or a silicide.", "In all 26 whole reactions that were checked against tabulated enthalpies (of metal halides, carbonyls and RuO₄), all four methods put the way from the gaseous precursor to the film too far uphill, by a mean 1.6 to 1.9 eV a molecule (47% to 57% of the mean size). Their spread doesn't show this error, and how it's shared among the steps is unknown.", "A random 162 steps were searched again on PET-MAD alone, about three times as hard and from another seed. In rev-vdW-DF2 its top was over 0.1 eV lower (about 14% of a typical barrier) in 24, and that much higher in 11. Only 10 of the lower ones were converged saddles that lead to the products, and those were at most 0.5 eV lower.", "As a test of the program alone, VASP made r²SCAN+rVV10 single points on the same structures for 1099 steps of smaller fragments without spin. Its barriers differed from our DFT code's by a mean 0.004 eV (0.6% of their mean size), and by at most 0.03."], "outcome": "The top is a saddle that was converged on DFT's forces, with a negative curvature along its mode. DFT relaxations from its two sides gave the structures before and after it. Those could stop at 0.05 eV/Å, so either may be a shelf and no true minimum.", "top_above_the_reactants_eV": {"rev-vdW-DF2": 0.05, "r²SCAN+rVV10": 0.04, "optB88-vdW": 0.06, "RPBE": 0.05, "range": "0.02 eV, of values near zero (0.02 eV without RPBE)"}, "reaction_energy_eV": {"rev-vdW-DF2": -0.22, "r²SCAN+rVV10": -0.3, "optB88-vdW": -0.18, "RPBE": -0.24, "range": "0.12 eV, 51% of their mean size (0.12 eV without RPBE)", "signs": "agree"}, "rates": {"about": "By transition-state theory, at kT/h over the highest in free energy of the top and the two sides, with no tunnelling, diffusion or count of equivalent paths. Where two fragments meet, a constant is per site, and is to be multiplied by both coverages. The adsorbate's atoms vibrate harmonically on a rigid slab, with imaginary modes and those under 50 cm⁻¹ raised to that, which understates the entropy of what is loosely bound.", "°C": [200, 300, 400], "forward": {"rev-vdW-DF2_zero_point_change_to_the_top_eV": -0.05, "rev-vdW-DF2_prefactor_over_the_top_at_300_°C_per_s": "6.9e+12", "log10_rate_constant_per_s": {"rev-vdW-DF2": [12.8, 12.9, 12.9], "r²SCAN+rVV10": [13.0, 13.0, 13.0], "optB88-vdW": [12.6, 12.7, 12.8], "RPBE": [12.8, 12.9, 12.9], "range": [0.4, 0.3, 0.2], "range_without_RPBE": [0.4, 0.3, 0.2]}}, "backward": {"rev-vdW-DF2_zero_point_change_to_the_top_eV": -0.02, "rev-vdW-DF2_prefactor_over_the_top_at_300_°C_per_s": "5.8e+12", "log10_rate_constant_per_s": {"rev-vdW-DF2": [10.1, 10.6, 10.9], "r²SCAN+rVV10": [9.4, 10.0, 10.5], "optB88-vdW": [10.4, 10.8, 11.1], "RPBE": [9.9, 10.4, 10.8], "range": [1.0, 0.8, 0.6], "range_without_RPBE": [1.0, 0.8, 0.6]}}}, "in_rev-vdW-DF2": {"apart": {"AlH3Cl*": "Al to 3 W; H to 1 W (×3)", "AlH2Cl*": "Al to 3 W; H to 1 W (×2)", "H*": "H to 3 W"}, "along_the_path": {"before": {"eV_against_the_top_on_the_structures_mesh": -0.05, "parting_Al1–H4_Å": 1.81, "bonded": "Al to 3 W; H to 1 W (×3)"}, "top": {"eV_against_the_top_on_the_structures_mesh": 0.0, "parting_Al1–H4_Å": 1.93, "bonded": "Al to 3 W; H to 1 W (×3)"}, "after": {"eV_against_the_top_on_the_structures_mesh": -0.17, "parting_Al1–H4_Å": 2.92, "bonded": "Al to 3 W; H to 1 W (×2); H to 3 W"}}, "at_the_top": {"bonds_to_the_slab_Å": {"Al1–W(s)": [2.66, 2.7, 2.74], "H3–W(s)": [1.83], "H4–W(s)": [1.83], "H5–W(s)": [1.81]}, "own_bonds_Å": {"Al1–Cl2": 2.11, "Al1–H3": 1.8, "Al1–H4": 1.93, "Al1–H5": 1.88}, "bader_charge_e": -0.43, "bader_charges_e": {"Al1": 2.07, "Cl2": -0.8, "H3": -0.6, "H4": -0.55, "H5": -0.55}, "work_function_eV": {"clean": 5.02, "with_it": 5.45}, "d_band_centre_of_the_bonded_atoms_when_clean_eV": 0.0, "largest_move_of_a_slab_atom_Å": 0.09, "wavenumbers_cm-1": "284i 54 63 178 198 209 339 461 550 702 790 1079 1544 1567 1595", "structure_Å": "Al1 0.00 0.00 2.15; Cl2 0.01 -0.22 4.25; H3 1.55 0.87 1.87; H4 0.38 -1.83 1.67; H5 -1.43 1.19 1.89; W(s) -0.42 -1.63 0.04; W(s) -1.36 0.99 0.09; W(s) 1.44 0.99 0.05"}}, "run_times": ["a search for a fragment's poses with the learned potential PET-MAD (69 atoms): 126 s on 16 vCPUs (AMD EPYC).", "a search for a step's saddles with the learned potential PET-MAD (69 atoms): 415 s on 16 vCPUs (AMD EPYC).", "rev-vdW-DF2 search for a saddle and its ends in our DFT code, with the learned potential PET-MAD choosing the steps (69 atoms): 457 s on 16 vCPUs (AMD EPYC).", "rev-vdW-DF2 relaxation of a slab in our DFT code (64 atoms): 78 s on 16 vCPUs (Intel Xeon).", "rev-vdW-DF2 single point on a slab in our DFT code, with a search for lower electronic states, 3 runs (64 to 69 atoms): 122 to 352 s each on 16 vCPUs (AMD EPYC, Intel Xeon).", "r²SCAN+rVV10 single point on a slab in our DFT code, with a search for lower electronic states, 2 runs (64 to 69 atoms): 151 to 251 s each on 16 vCPUs (AMD EPYC, Intel Xeon).", "optB88-vdW single point on a slab in our DFT code, with a search for lower electronic states, 2 runs (64 to 69 atoms): 45 to 62 s each on 16 vCPUs (AMD EPYC).", "RPBE single point on a slab in our DFT code, with a search for lower electronic states, 2 runs (64 to 69 atoms): 29 to 49 s each on 16 vCPUs (AMD EPYC).", "searches for saddles and their ends with a learned potential, and not DFT (69 atoms): 15 s on one shared H100.", "rev-vdW-DF2 force constants of an adsorbate by finite differences in our DFT code (69 atoms): 1,034 s on 16 vCPUs (Intel Xeon)."]}